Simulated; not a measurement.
{"formula": "SrGa2O4", "space_group": "P2_1/c", "property": "relaxed structure and ground state", "method": {"name": "PBE+D3", "program": "dft", "in_general": "The crystal is relaxed with density functional theory in a plane-wave PAW code, using PBE+D3, with spin. That is PBE, a GGA functional, with the D3(BJ) correction for dispersion forces. DFT starts from a learned potential's guess (PET-MAD or PET-OMat) where that lies near the starting structure, and from the starting structure too where the guess goes far. A few collinear magnetic orders are tried wherever a moment survives, and the relaxation keeps the starting symmetry unless such an order lowers it. All this is at 0 K, for perfectly ordered crystals, without zero-point energy, spin–orbit coupling or a Hubbard U."}, "values": {"volume_Å3_per_atom": 14.51, "density_g_per_cm3": 4.76, "formation_energy_eV_per_atom": -2.281, "band_gap_eV": 3.16, "least_direct_gap_eV": 3.16, "magnetic_order": "none"}, "structure": {"cell": {"a": 8.376, "b": 9.035, "c": 10.767, "beta": 94.04}, "sites": [["Sr", "4e", 0.0052, 0.2106, 0.369], ["Sr", "4e", 0.4641, 0.7372, 0.1506], ["Ga", "4e", 0.1774, 0.056, 0.1394], ["Ga", "4e", 0.2225, 0.5638, 0.3702], ["Ga", "4e", 0.2938, 0.1077, 0.6202], ["Ga", "4e", 0.3035, 0.5946, 0.8898], ["O", "4e", 0.0225, 0.0153, 0.8211], ["O", "4e", 0.1485, 0.2446, 0.0754], ["O", "4e", 0.2143, 0.5654, 0.0417], ["O", "4e", 0.2261, 0.749, 0.2912], ["O", "4e", 0.2643, 0.5851, 0.54], ["O", "4e", 0.2814, 0.0812, 0.299], ["O", "4e", 0.3563, 0.0579, 0.7851], ["O", "4e", 0.49, 0.163, 0.5645]], "relaxed_in": "PBE+D3", "starting_structure": "a calculated one from the Materials Project", "before_relaxation": {"space_group": "P2_1/c", "cell": {"a": 8.396, "b": 9.012, "c": 10.71, "beta": 94}, "sites": [["Sr", "4e", 0.0044, 0.2119, 0.3685], ["Sr", "4e", 0.4641, 0.7375, 0.1508], ["Ga", "4e", 0.1777, 0.056, 0.1397], ["Ga", "4e", 0.2207, 0.5647, 0.3697], ["Ga", "4e", 0.2938, 0.1075, 0.6202], ["Ga", "4e", 0.3044, 0.5945, 0.8899], ["O", "4e", 0.0214, 0.0114, 0.8202], ["O", "4e", 0.1514, 0.244, 0.0754], ["O", "4e", 0.2165, 0.5652, 0.0418], ["O", "4e", 0.2265, 0.7496, 0.2922], ["O", "4e", 0.2607, 0.5858, 0.5396], ["O", "4e", 0.2828, 0.0796, 0.2981], ["O", "4e", 0.3519, 0.0588, 0.7857], ["O", "4e", 0.49, 0.1609, 0.5663]]}}, "notes_on_the_results": {"notes": ["Relaxed SrGa₂O₄: space group P2_1/c, 56 atoms in the primitive cell, 14.51 Å³ per atom, 4.76 g/cm³", "Neighbours: Sr1 has 7 O at 2.48 to 3.13 Å [2 more O at 3.47 to 3.50 Å]. Sr2 has 8 O (6 at 2.45 to 2.80 and 2 at 3.19 Å) [1 more O at 3.74 Å]. Ga1, Ga2, Ga3 and Ga4 have 4 O at 1.85 to 1.89 Å [GaO₄ tetrahedron, angles 100 to 124°]. O1, O5, O7 and O8 have 2 Ga at 1.85 to 1.87 Å (117 to 130° apart) and 2 Sr (1 at 2.45 to 2.55 and 1 at 2.89 to 3.19 Å). O2 has 2 Ga at 1.85 Å (120° apart) and 1 Sr at 2.48 Å. O3, O4 and O6 have 2 Ga at 1.86 to 1.89 Å (111 to 116° apart) and 2 Sr at 2.51 to 2.80 Å. The shortest Ga–Ga distance is 3.09 Å, Sr–Ga 3.26 Å and Sr–Sr 3.93 Å.", "Formation energy: −2.281 eV per atom, from fcc Sr (space group Fm-3m), α-Ga (space group Cmce) and O₂ molecules.", "Magnetism: no moments survive from a start with parallel spins.", "Band gap (PBE+D3): 3.16 eV, direct, at Γ."]}, "run_times": {"this_calculation": ["The learned potential PET-MAD, first guess at the structure, which DFT may not use (56 atoms): 24 s on 4 vCPUs (Intel Xeon).", "PBE+D3 single point, 2 runs (56 atoms): 15 s (12 k-points, spin-polarised) and 16 s (54 k-points) on 16 vCPUs (AMD EPYC).", "PBE+D3 relaxation (56 atoms, 12 k-points, 5 steps): 10 s on 16 vCPUs (AMD EPYC).", "PBE+D3 single point with band energies, 2 runs (56 atoms, 12 k-points): 9 s (bands at 5 k-points) and 30 s (bands at 59 k-points) on 16 vCPUs (AMD EPYC).", "s-dftd3, D3 dispersion energies at several volumes (56 atoms): 1 s on 4 vCPUs (AMD EPYC).", "Together these used 23 vCPU-minutes."]}}